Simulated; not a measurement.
{"formula": "YPd6Zn5", "space_group": "Cmmm", "property": "Bader charges", "method": {"name": "r²SCAN, with Bader's analysis of the density", "program": "our DFT code", "known_error": "In our tests on over 100 crystals, our DFT code's and VASP's mean charges of an element differed by 0.01 e in the median, and by about 0.3 e at most, in perchlorates, where our DFT code's match a calculation with all the electrons."}, "notes": ["Sites are numbered by element in the order of the structure's list, and are given only where an element's atoms differ by 0.05 e or more.", "A Bader charge is not an oxidation state: in a salt it's usually smaller, and in an alloy it also counts how the atoms share the space.", "Our own script averages the atoms' charges, and gives any maximum of the density on a bond between two like atoms of a non-metal or metalloid to those atoms.", "Electrons between the atoms, as in an electride, count as an atom's unless the density has a maximum there."], "structure": {"cell": {"a": 4.109, "b": 12.44, "c": 7.089}, "sites": [["Y", "2a", 0, 0, 0], ["Pd", "4l", 0, 0.5, 0.271], ["Pd", "8n", 0, 0.1708, 0.2658], ["Zn", "2d", 0, 0, 0.5], ["Zn", "4i", 0, 0.3213, 0], ["Zn", "4j", 0, 0.3358, 0.5]], "relaxed_in": "r²SCAN", "starting_structure": "a calculated one from the Alexandria database"}, "values": {"mean_charges_e": {"Y": 1.69, "Pd": -0.59, "Zn": 0.37}, "charges_of_unlike_sites_e": {"Pd1": -0.67, "Pd2": -0.55, "Zn1": 0.44, "Zn2": 0.25, "Zn3": 0.45}, "mean_basin_volumes_Å3": {"Y": 13.2, "Pd": 17.9, "Zn": 12.1}}, "ground_state": {"method": "r²SCAN", "program": "our DFT code", "energy_above_hull_meV_per_atom": 48, "magnetic_order": "none"}, "run_times": {"this_property": ["Our DFT code, r²SCAN single point with Bader charges (12 atoms, 480 k-points): 37 s on 4 vCPUs (AMD EPYC)."]}}